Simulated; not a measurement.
{"formula": "HfVMn", "space_group": "Imma", "property": "magnetic ground state among collinear orders", "method": {"name": "r²SCAN", "program": "dft", "known_error": "On metals of V to Ni other than oxides and halides in our tests, it told rightly whether a magnet has a net moment or is an antiferromagnet in 82 of 96, made strong magnets' net moments 14% too large on average, and gave moments to 13 of 22 that have no magnetic order. Its competing phases and elements may have used any of our builds. Put on one zero, their energies agreed within 0.13 meV per atom in nine of ten, but about one magnetic run in fifty ended in another state."}, "notes": ["The moments are spins alone, and a site's is that within a sphere whose radius is about 0.4 of its atom's shortest bond.", "The values with spin–orbit coupling rest on a further run, with no atom moved and the spins started along c. All the others leave it out.", "The polarisation is averaged over about 0.1 eV.", "Moments that are too large can reverse the polarisation's sign, as they do in iron.", "In our tests r²SCAN made most magnetic metals' net moments too large, a few by over half. A weak moment can be several times too large, and even a large one may not be real."], "caution": "Some of these results are doubtful; see the notes after them.", "values": {"magnetic_order": "ferrimagnetic", "kind_of_order_is_decided_in_this_method": true, "net_moment_μB_per_formula_unit": 0.28, "magnetisation_T": 0.067, "site_moments_μB": {"Hf": -0.38, "V": -1.4, "Mn": 2.66}, "spin_polarisation_at_fermi_level_percent": 28, "with_spin_orbit": {"sizes_of_spin_moments_μB": {"Hf": 0.38, "V": 1.39, "Mn": 2.66}, "net_spin_moment_μB_per_formula_unit": 0.29}, "without_it_on_the_same_k_points": {"sizes_of_spin_moments_μB": {"Hf": 0.38, "V": 1.4, "Mn": 2.66}, "net_spin_moment_μB_per_formula_unit": 0.28}, "list_of_orders": [{"order": "the ground state's order (spins opposed in none of the V–V pairs at 2.55 Å, all of the Mn–V pairs at 2.56 Å, none of the Mn–Mn pairs at 2.64 Å and none at 4.38 Å)", "energy_meV_per_magnetic_atom": 0}, {"order": "spins opposed in all of the Mn–V pairs at 2.56 Å, none of the Mn–Mn pairs at 2.64 Å and half at 4.38 Å (1.5 μB on only half of the V)", "energy_meV_per_magnetic_atom": 85}, {"order": "spins opposed in half of the V–V pairs at 2.55 Å, 3/4 of the Mn–V pairs at 2.56 Å, half of the Mn–Mn pairs at 2.64 Å and half at 4.38 Å (1.0 μB on V)", "energy_meV_per_magnetic_atom": 103}]}, "structure": {"cell": {"a": 5.28, "b": 5.101, "c": 7.126}, "sites": [["Hf", "4e", 0, 0.25, 0.6237], ["V", "4a", 0, 0, 0], ["Mn", "4c", 0.25, 0.25, 0.25]], "relaxed_in": "r²SCAN", "starting_structure": "a calculated one from the Open Quantum Materials Database"}, "ground_state": {"method": "r²SCAN", "program": "dft", "energy_above_hull_meV_per_atom": 0}, "notes_on_the_results": {"notes": ["By their coarse meshes of k-points, the list's energies can be several meV off.", "Spins are opposed in all of the Mn–V pairs at 2.56 Å and in none of the Mn–Mn pairs at 2.64 Å.", "This is the lowest state found from 18 collinear starts. The list's distances and energies, per V or Mn atom, are from rougher runs with fewer k-points, on the structure relaxed from parallel spins. Some spins of a parallel start turned over by themselves, so there is no relaxed parallel state to compare with. The list leaves out further states, from +129 up."]}}